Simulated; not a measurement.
{"formula": "K4(O2)Br3", "space_group": "C2/c", "property": "magnetic ground state among collinear orders", "method": {"name": "r²SCAN+rVV10", "program": "dft", "known_error": "On insulators without a U in our tests, it told rightly whether a magnet has a net moment or is an antiferromagnet in 124 of 135, missed measured ordered moments by 0.4 μB on average, and gave an order to 9 of 22 that really have none. Its competing phases and elements may have used any of our builds. Put on one zero, their energies agreed within 0.13 meV per atom in nine of ten, but about one magnetic run in fifty ended in another state."}, "notes": ["The moments are spins alone, and a site's is that within a sphere whose radius is about 0.4 of its atom's shortest bond.", "This is the lowest state found from eight collinear starts.", "Where the moments lie on non-metals, the gap in r²SCAN+rVV10 can be far narrower than a hybrid functional's."], "caution": "Some of these results are doubtful; see the notes after them.", "structure": {"cell": {"a": 15.347, "b": 8.646, "c": 8.018, "beta": 92.75}, "sites": [["K", "8f", 0.0564, 0.2239, 0.0159], ["K", "8f", 0.2223, 0.427, 0.2812], ["O", "8f", 0.2223, 0.2955, 0.9563], ["Br", "4e", 0, 0.5151, 0.25], ["Br", "8f", 0.1322, 0.1122, 0.4053]], "relaxed_in": "r²SCAN+rVV10", "starting_structure": "a calculated one from the Alexandria database"}, "values": {"magnetic_order": "ferromagnetic", "kind_of_order_is_decided_in_this_method": false, "net_moment_μB_per_formula_unit": 1.0, "magnetisation_T": 0.044, "site_moments_μB": {"O": 0.32}}, "ground_state": {"method": "r²SCAN+rVV10", "program": "dft", "energy_above_hull_meV_per_atom": 53}, "notes_on_the_results": {"notes": ["The lowest orders that were compared lie within 1 meV per magnetic atom of each other, so in this method the crystal would order only below about 10 K, if at all, unless other pairs of spins couple more strongly.", "The magnetic order is undecided, since the lowest states are too close to rank with confidence. One of them has opposed spins and no net moment, and the values are for another."]}}